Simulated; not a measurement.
{"formula": "C26H30N12O8", "space_group": "P-1", "property": "Bader charges", "method": {"name": "r²SCAN+rVV10, with Bader's analysis of the density", "program": "our DFT code", "known_error": "In our tests on over 100 crystals, our DFT code's and VASP's mean charges of an element differed by 0.01 e in the median, and by about 0.3 e at most, in perchlorates, where our DFT code's match a calculation with all the electrons."}, "notes": ["Sites are numbered by element in the order of the structure's list, and are given only where an element's atoms differ by 0.05 e or more.", "A Bader charge is not an oxidation state: in a salt it's usually smaller, and in an alloy it also counts how the atoms share the space.", "Our own script averages the atoms' charges, and gives any maximum of the density on a bond between two like atoms of a non-metal or metalloid to those atoms.", "The remaining notes are on the crystal's structure and ground state.", "In a crystal of molecules, the gap in r²SCAN+rVV10 was typically 35 to 45% narrower than by G₀W₀ in our tests."], "structure": {"cell": {"a": 5.101, "b": 11.379, "c": 12.12, "alpha": 74.41, "beta": 87.32, "gamma": 86.57}, "sites": [["C", "2i", 0.0073, 0.496, 0.3411], ["C", "2i", 0.0203, 0.8335, 0.5373], ["C", "2i", 0.038, 0.1534, 0.0962], ["C", "2i", 0.0644, 0.8394, 0.3162], ["C", "2i", 0.1039, 0.4787, 0.4614], ["C", "2i", 0.1454, 0.1008, 0.6405], ["C", "2i", 0.1868, 0.774, 0.9683], ["C", "2i", 0.192, 0.4419, 0.2652], ["C", "2i", 0.2324, 0.7751, 0.4935], ["C", "2i", 0.3473, 0.028, 0.7201], ["C", "2i", 0.3588, 0.7072, 0.9128], ["C", "2i", 0.4099, 0.3606, 0.9234], ["C", "2i", 0.4187, 0.7074, 0.1309], ["H", "2i", 0.0055, 0.8297, 0.6279], ["H", "2i", 0.0249, 0.4064, 0.7019], ["H", "2i", 0.0785, 0.8437, 0.2257], ["H", "2i", 0.162, 0.3825, 0.4987], ["H", "2i", 0.1843, 0.5432, 0.6578], ["H", "2i", 0.1696, 0.0882, 0.9602], ["H", "2i", 0.2345, 0.4213, 0.1118], ["H", "2i", 0.282, 0.5292, 0.4568], ["H", "2i", 0.2468, 0.4167, 0.8798], ["H", "2i", 0.3402, 0.0932, 0.2731], ["H", "2i", 0.3362, 0.7076, 0.8244], ["H", "2i", 0.3526, 0.0392, 0.0857], ["H", "2i", 0.3857, 0.7253, 0.5494], ["H", "2i", 0.445, 0.7082, 0.2192], ["H", "2i", 0.5038, 0.9538, 0.5948], ["O", "2i", 0.0675, 0.1587, 0.1957], ["O", "2i", 0.1034, 0.4594, 0.1605], ["O", "2i", 0.3557, 0.0377, 0.8197], ["O", "2i", 0.4016, 0.3882, 0.2954], ["N", "2i", 0.169, 0.104, 0.5295], ["N", "2i", 0.1964, 0.088, 0.0425], ["N", "2i", 0.2168, 0.7744, 0.0769], ["N", "2i", 0.2544, 0.7771, 0.383], ["N", "2i", 0.4399, 0.3597, 0.0324], ["N", "2i", 0.4925, 0.0469, 0.3218]], "relaxed_in": "r²SCAN+rVV10", "starting_structure": "a measured one from the Crystallography Open Database"}, "values": {"mean_charges_e": {"C": 0.71, "H": 0.24, "O": -1.25, "N": -1.3}, "charges_of_unlike_sites_e": {"C1": -0.01, "C2": 0.54, "C3": 1.58, "C4": 0.56, "C5": 0.04, "C6": 0.55, "C7": 0.57, "C8": 1.65, "C9": 0.54, "C10": 1.58, "C11": 0.57, "C12": 0.54, "C13": 0.57, "H1": 0.13, "H2": 0.03, "H3": 0.14, "H4": 0.0, "H5": 0.07, "H6": 0.5, "H7": 0.63, "H8": 0.01, "H9": 0.14, "H10": 0.52, "H11": 0.16, "H12": 0.5, "H13": 0.13, "H14": 0.12, "H15": 0.46, "N1": -1.28, "N2": -1.33, "N3": -1.27, "N4": -1.27, "N5": -1.31, "N6": -1.34}, "mean_basin_volumes_Å3": {"C": 8.0, "H": 4.9, "O": 17.0, "N": 15.2}}, "ground_state": {"method": "r²SCAN+rVV10", "program": "our DFT code", "energy_above_hull_meV_per_atom": 191, "magnetic_order": "none"}, "notes_on_the_results": {"notes": ["The remaining notes are on the crystal's structure and ground state.", "Its volume ends 8% smaller than in the measured structure from which it began. The calculation leaves out thermal and zero-point expansion."]}, "run_times": {"this_property": ["Our DFT code, r²SCAN+rVV10 single point with Bader charges (76 atoms, 72 k-points): 66 s on 16 vCPUs (Intel Xeon)."]}}